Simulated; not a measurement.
{"formula": "Sr3MoO6", "space_group": "P1", "property": "refractive index and optical absorption", "method": {"name": "r²SCAN by independent particles, moved to HSE06's gap, without excitons, local fields, phonons or spin–orbit coupling", "program": "dft", "known_error": "In our tests on 54 crystals with direct gaps over 1.2 eV, it missed the refractive index measured below the gap by 3% on average, while Abbe numbers were about a quarter too high, and absorption near the edge was often only half the measured."}, "notes": ["The onsets share the error of HSE06's gap. In our tests on 25 oxides of early transition metals to which it gave 2 to 4 eV, HSE06 missed the measured gap, mostly an edge of absorption, by 0.4 eV on average, and was usually too wide.", "Coordinates of k are in the reciprocal axes of the conventional cell.", "The remaining notes are on the crystal's structure and ground state.", "The gap in r²SCAN is typically 20 to 30% too narrow, by our tests."], "values": {"refractive_index_at_long_wavelengths": 2.09, "electronic_permittivity": 4.37, "refractive_index_at_589_nm": 2.17, "refractive_index_at_589_nm_by_polarisation": {"at 53° from b": 2.15, "at 25° from a": 2.17, "at 23° from c": 2.17}, "birefringence_at_long_wavelengths": 0.021, "birefringence_at_589_nm": 0.024, "abbe_number": 19, "onset_of_direct_absorption_at_1_per_μm_eV": 3.91, "onset_above_band_gap_eV": 0.25, "onset_of_direct_absorption_at_10_per_μm_eV": 4.26, "direct_absorption_at_589_nm_per_μm": 0, "efficiency_of_an_ideal_solar_cell_0.5_μm_thick_by_direct_absorption_percent": 0.2}, "structure": {"cell": {"a": 10.092, "b": 10.104, "c": 10.14, "alpha": 80.57, "beta": 71.43, "gamma": 60.53}, "sites": [["Sr", "1a", 0, 0, 0], ["Sr", "1a", 0.0134, 0.078, 0.6509], ["Sr", "1a", 0.0452, 0.3883, 0.6895], ["Sr", "1a", 0.1023, 0.7273, 0.4807], ["Sr", "1a", 0.1827, 0.0418, 0.2581], ["Sr", "1a", 0.3065, 0.3403, 0.9826], ["Sr", "1a", 0.3205, 0.6699, 0.1056], ["Sr", "1a", 0.3454, 0.7412, 0.7225], ["Sr", "1a", 0.4223, 0.045, 0.4938], ["Sr", "1a", 0.437, 0.4018, 0.604], ["Sr", "1a", 0.5529, 0.3268, 0.2232], ["Sr", "1a", 0.5949, 0.9639, 0.1206], ["Sr", "1a", 0.6321, 0.7104, 0.9087], ["Sr", "1a", 0.7012, 0.0088, 0.7043], ["Sr", "1a", 0.7302, 0.6817, 0.5554], ["Sr", "1a", 0.8141, 0.3414, 0.4299], ["Sr", "1a", 0.8986, 0.3876, 0.0583], ["Sr", "1a", 0.9283, 0.688, 0.2121], ["Mo", "1a", 0.0023, 0.6915, 0.8527], ["Mo", "1a", 0.1774, 0.3593, 0.342], ["Mo", "1a", 0.3407, 0.041, 0.8456], ["Mo", "1a", 0.5012, 0.693, 0.3498], ["Mo", "1a", 0.6673, 0.3584, 0.856], ["Mo", "1a", 0.8419, 0.0249, 0.3414], ["O", "1a", 0.0121, 0.5463, 0.4327], ["O", "1a", 0.0485, 0.3806, 0.2269], ["O", "1a", 0.0594, 0.8607, 0.2405], ["O", "1a", 0.074, 0.4765, 0.8828], ["O", "1a", 0.08, 0.2455, 0.4724], ["O", "1a", 0.1064, 0.7032, 0.9746], ["O", "1a", 0.1827, 0.155, 0.9936], ["O", "1a", 0.1859, 0.6327, 0.693], ["O", "1a", 0.2191, 0.0685, 0.7256], ["O", "1a", 0.2706, 0.4579, 0.1992], ["O", "1a", 0.2891, 0.3403, 0.4696], ["O", "1a", 0.3103, 0.8547, 0.472], ["O", "1a", 0.3171, 0.8637, 0.9295], ["O", "1a", 0.3512, 0.1651, 0.2607], ["O", "1a", 0.3896, 0.195, 0.7428], ["O", "1a", 0.3872, 0.5871, 0.3521], ["O", "1a", 0.4465, 0.8023, 0.1862], ["O", "1a", 0.4565, 0.4838, 0.8423], ["O", "1a", 0.5087, 0.9925, 0.9217], ["O", "1a", 0.5223, 0.8833, 0.6982], ["O", "1a", 0.5544, 0.5842, 0.5242], ["O", "1a", 0.6065, 0.2251, 0.9815], ["O", "1a", 0.6175, 0.802, 0.347], ["O", "1a", 0.616, 0.4784, 0.0183], ["O", "1a", 0.6489, 0.1888, 0.434], ["O", "1a", 0.6898, 0.5295, 0.2605], ["O", "1a", 0.7192, 0.2532, 0.6901], ["O", "1a", 0.7415, 0.4992, 0.7439], ["O", "1a", 0.7758, -0.0024, 0.1997], ["O", "1a", 0.8043, 0.8816, 0.4608], ["O", "1a", 0.8222, 0.7178, 0.0103], ["O", "1a", 0.881, 0.7071, 0.73], ["O", "1a", 0.8867, 0.2436, 0.8678], ["O", "1a", 0.8933, 0.1761, 0.2202], ["O", "1a", 0.9396, 0.9054, 0.8135], ["O", "1a", 0.9563, 0.0318, 0.4573]], "relaxed_in": "r²SCAN", "starting_structure": "a guess, made by putting other elements into another crystal's structure, and relaxing or resizing it with learned potentials"}, "ground_state": {"method": "r²SCAN", "program": "dft", "energy_above_hull_meV_per_atom": 0, "magnetic_order": "none"}, "notes_on_the_results": {"notes": ["Every transition is moved up by 1.01 eV, which makes the least direct gap 3.67 eV, as in HSE06. That is also its band gap, to within 0.02 eV.", "The transition across r²SCAN's least direct gap, at the zone-boundary point k = (0, 0.5, 0), is forbidden or nearly so: its Kane energy 2|p|²/m is under 0.01 eV. The first transition at that point whose mean Kane energy is 1 eV or more lies 1.23 eV higher.", "The polarisations' onsets lie close together: their spread, from where one reaches 1 per μm to where all do, is 0.07 eV.", "Up to 11 eV, the mean ε₂, smoothed by 0.1 eV, has peaks of 6.4 at 5.3 eV and 5.5 at 9.1 eV."]}, "run_times": {"this_property": ["HSE06 single point with band energies (60 atoms, 8 k-points, bands at 4 k-points): 1.8 min on 32 vCPUs (Intel Xeon).", "r²SCAN single point with independent-particle optics (60 atoms, 3×3×3 k-mesh, 541 bands, k·p interpolation between the k-points): 2.3 min on 16 vCPUs (AMD EPYC).", "r²SCAN single point with independent-particle optics (60 atoms, 3×3×3 k-mesh, 1 k-point for the optics, 214 empty bands): 2.3 min on 16 vCPUs (AMD EPYC).", "Together these used 2.2 vCPU-hours."]}}